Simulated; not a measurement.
{"material": "amorphous Ca₀.₉Sc₀.₁O₁.₀₅ on 4H-SiC", "family": "amorphous insulators on GaN and silicon carbide", "design": {"channel": "4H-SiC", "host": "Ca", "guest": "Sc", "share": 0.1, "nitrogen": 0}, "what": "one periodic stack of amorphous Ca₀.₉Sc₀.₁O₁.₀₅ and 4H-SiC(0001), with two interfaces", "formula": "Ca50Sc6C120H24O71Si120", "method": "Quenched from the melt with the learned potential PET-MAD, and partly relaxed in r²SCAN with the channel's inner planes held. The barriers use this stack's line-up, HSE06 edges for the channel, and dielectric-dependent PBE0 edges for the vibrating glass. The channel is two mirrored halves, whose backs are capped with hydrogen and face each other across a gap.", "check_against_measurements": {"summary": "Barriers for holes were compared with 18 photoemission values from three groups, mostly of simple oxides on GaN. A change of insulator within one group's values was 0.63 eV off, against 1.03 eV for predicting no change, but among the metal oxides alone it was hardly better than predicting no change. Barriers for electrons failed the same check (1.6 eV off, no better than no change), and oxynitrides, the interface's own dipole and the other properties are unchecked.", "properties": {"barrier for holes": {"bar": "missed, with an error in a change of 0.63 eV, where 0.5 was allowed and predicting no change gives 1.03", "least_change_taken_as_resolved": "0.65 eV"}}, "failed": {"barrier for electrons": "an error in a change of 1.63 eV, against a bar of 0.50 and 1.60 for predicting no change"}}, "known_limit": "Against 12 measured cases on GaN and SiC, ten of this method's conduction edges were within about 0.8 eV, as often high as low. MgO's was about 3 eV too low, and that of an oxide of Al and Ti 1.5 eV too high. So a change in the barrier for electrons between insulators was no better than predicting none.", "caveats": ["By our own rule, a cell is partly crystallised if its cations' strongest Bragg peak is over half a perfect crystal's. Glassy ones have 0.15 to 0.4 of it, and some lie between.", "The hybrid's gaps of these glasses can miss those of real films by about 2 eV either way. Silica's is 9.9 eV against a measured 8.9 (Afanas'ev and Stesmans, 2000), and MgO's barriers on GaN are 2.3 eV for holes and 0.1 for electrons, against a measured 1.2 and 2.8 (Supardan and colleagues, 2019)."], "quench_ps": 14.1, "partly_crystallised": false, "strongest_bragg_peak_of_the_cations": 0.417, "barriers_ev": {"electrons": -0.712, "holes": 2.545}, "r2scan_gap_at_one_k_point_ev": 0.663, "largest_force_left_ev_angstrom": 0.075, "structure_from_learned_potential": {"lattice_angstrom": [[9.228, 5.328, 0.0], [-9.228, 5.328, 0.0], [0.0, 0.0, 59.323]], "sites_fractional": [["Si", 0.002, 0.5089, 0.4619], ["Si", 0.1801, 0.846, 0.4623], ["Si", 0.9951, 0.994, 0.4627], ["Si", 0.1693, 0.3413, 0.4632], ["Si", 0.336, 0.6705, 0.4555], ["Si", 0.3315, 0.1783, 0.4628], ["Si", 0.5151, 0.5079, 0.4629], ["Si", 0.663, 0.8379, 0.4623], ["Si", 0.5036, 0.009, 0.462], ["Si", 0.6683, 0.3332, 0.4623], ["Si", 0.8356, 0.6677, 0.4626], ["Si", 0.8458, 0.1748, 0.4627], ["C", 0.1705, 0.6735, 0.4508], ["C", 0.3394, 0.0128, 0.4512], ["C", 0.1616, 0.1696, 0.452], ["C", 0.3412, 0.504, 0.4521], ["C", 0.4997, 0.8398, 0.4505], ["C", 0.503, 0.3376, 0.4515], ["C", 0.6727, 0.6751, 0.4514], ["C", 0.833, 0.002, 0.4517], ["C", 0.6737, 0.17, 0.4516], ["C", 0.8329, 0.5015, 0.4512], ["C", 0.0053, 0.8333, 0.4518], ["C", 0.0065, 0.3434, 0.4514], ["Si", 0.1664, 0.6678, 0.4188], ["Si", 0.3343, 0.0031, 0.4197], ["Si", 0.165, 0.1667, 0.4201], ["Si", 0.3346, 0.4994, 0.4193], ["Si", 0.5006, 0.8352, 0.4187], ["Si", 0.5007, 0.3338, 0.4198], ["Si", 0.6683, 0.6681, 0.4198], ["Si", 0.8335, 0.0003, 0.4199], ["Si", 0.6681, 0.1675, 0.4198], ["Si", 0.8326, 0.4998, 0.4197], ["Si", 0.0008, 0.8334, 0.4199], ["Si", 0.0005, 0.3343, 0.4198], ["C", 0.1667, 0.5, 0.409], ["C", 0.3333, 0.8333, 0.409], ["C", 0.1667, 1.0, 0.409], ["C", 0.3333, 0.3333, 0.409], ["C", 0.5, 0.6667, 0.409], ["C", 0.5, 0.1667, 0.409], ["C", 0.6667, 0.5, 0.409], ["C", 0.8333, 0.8333, 0.409], ["C", 0.6667, 1.0, 0.409], ["C", 0.8333, 0.3333, 0.409], ["C", 0.0, 0.6667, 0.409], ["C", 0.0, 0.1667, 0.409], ["Si", 0.1667, 0.5, 0.3771], ["Si", 0.3333, 0.8333, 0.3771], ["Si", 0.1667, 1.0, 0.3771], ["Si", 0.3333, 0.3333, 0.3771], ["Si", 0.5, 0.6667, 0.3771], ["Si", 0.5, 0.1667, 0.3771], ["Si", 0.6667, 0.5, 0.3771], ["Si", 0.8333, 0.8333, 0.3771], ["Si", 0.6667, 1.0, 0.3771], ["Si", 0.8333, 0.3333, 0.3771], ["Si", 0.0, 0.6667, 0.3771], ["Si", 0.0, 0.1667, 0.3771], ["C", 0.1667, 0.6667, 0.3664], ["C", 0.3333, 0.0, 0.3664], ["C", 0.1667, 0.1667, 0.3664], ["C", 0.3333, 0.5, 0.3664], ["C", 0.5, 0.8333, 0.3664], ["C", 0.5, 0.3333, 0.3664], ["C", 0.6667, 0.6667, 0.3664], ["C", 0.8333, 0.0, 0.3664], ["C", 0.6667, 0.1667, 0.3664], ["C", 0.8333, 0.5, 0.3664], ["C", 0.0, 0.8333, 0.3664], ["C", 0.0, 0.3333, 0.3664], ["Si", 0.1667, 0.6667, 0.3346], ["Si", 0.3333, 0.0, 0.3346], ["Si", 0.1667, 0.1667, 0.3346], ["Si", 0.3333, 0.5, 0.3346], ["Si", 0.5, 0.8333, 0.3346], ["Si", 0.5, 0.3333, 0.3346], ["Si", 0.6667, 0.6667, 0.3346], ["Si", 0.8333, 0.0, 0.3346], ["Si", 0.6667, 0.1667, 0.3346], ["Si", 0.8333, 0.5, 0.3346], ["Si", 0.0, 0.8333, 0.3346], ["Si", 0.0, 0.3333, 0.3346], ["C", 1.0, 0.5, 0.3241], ["C", 0.1667, 0.8333, 0.3241], ["C", 0.0, 0.0, 0.3241], ["C", 0.1667, 0.3333, 0.3241], ["C", 0.3333, 0.6667, 0.3241], ["C", 0.3333, 0.1667, 0.3241], ["C", 0.5, 0.5, 0.3241], ["C", 0.6667, 0.8333, 0.3241], ["C", 0.5, 1.0, 0.3241], ["C", 0.6667, 0.3333, 0.3241], ["C", 0.8333, 0.6667, 0.3241], ["C", 0.8333, 0.1667, 0.3241], ["Si", 1.0, 0.5, 0.2922], ["Si", 0.1667, 0.8333, 0.2922], ["Si", 0.0, 0.0, 0.2922], ["Si", 0.1667, 0.3333, 0.2922], ["Si", 0.3333, 0.6667, 0.2922], ["Si", 0.3333, 0.1667, 0.2922], ["Si", 0.5, 0.5, 0.2922], ["Si", 0.6667, 0.8333, 0.2922], ["Si", 0.5, 1.0, 0.2922], ["Si", 0.6667, 0.3333, 0.2922], ["Si", 0.8333, 0.6667, 0.2922], ["Si", 0.8333, 0.1667, 0.2922], ["C", 0.1667, 0.6667, 0.2815], ["C", 0.3333, 0.0, 0.2815], ["C", 0.1667, 0.1667, 0.2815], ["C", 0.3333, 0.5, 0.2815], ["C", 0.5, 0.8333, 0.2815], ["C", 0.5, 0.3333, 0.2815], ["C", 0.6667, 0.6667, 0.2815], ["C", 0.8333, 0.0, 0.2815], ["C", 0.6667, 0.1667, 0.2815], ["C", 0.8333, 0.5, 0.2815], ["C", 0.0, 0.8333, 0.2815], ["C", 0.0, 0.3333, 0.2815], ["H", 0.1667, 0.6667, 0.2635], ["H", 0.3333, 0.0, 0.2635], ["H", 0.1667, 0.1667, 0.2635], ["H", 0.3333, 0.5, 0.2635], ["H", 0.5, 0.8333, 0.2635], ["H", 0.5, 0.3333, 0.2635], ["H", 0.6667, 0.6667, 0.2635], ["H", 0.8333, 0.0, 0.2635], ["H", 0.6667, 0.1667, 0.2635], ["H", 0.8333, 0.5, 0.2635], ["H", 0.0, 0.8333, 0.2635], ["H", 0.0, 0.3333, 0.2635], ["Si", 0.0069, 0.5036, 0.9987], ["Si", 0.1734, 0.8331, 0.9979], ["Si", 0.9988, 0.998, 0.9989], ["Si", 0.1627, 0.331, 0.0093], ["Si", 0.3306, 0.6648, 0.9994], ["Si", 0.3299, 0.1711, 0.9988], ["Si", 0.5002, 0.4959, 0.9997], ["Si", 0.6668, 0.8354, 0.999], ["Si", 0.5016, 0.0164, 0.9989], ["Si", 0.6714, 0.3368, 0.0006], ["Si", 0.8396, 0.6667, 0.9991], ["Si", 0.8331, 0.1669, 0.9983], ["C", 0.169, 0.6673, 0.0106], ["C", 0.3315, 0.0045, 0.01], ["C", 0.1633, 0.164, 0.0113], ["C", 0.3337, 0.4993, 0.011], ["C", 0.4986, 0.8373, 0.0089], ["C", 0.4999, 0.3323, 0.0108], ["C", 0.6676, 0.6667, 0.0095], ["C", 0.8334, 0.0002, 0.01], ["C", 0.6711, 0.1701, 0.0109], ["C", 0.8397, 0.5026, 0.0106], ["C", 0.0044, 0.8346, 0.0097], ["C", 0.9972, 0.3339, 0.0109], ["Si", 0.1668, 0.6676, 0.0421], ["Si", 0.3331, 0.0008, 0.0418], ["Si", 0.1661, 0.1644, 0.0433], ["Si", 0.3348, 0.5014, 0.0433], ["Si", 0.4997, 0.8349, 0.0415], ["Si", 0.5003, 0.3328, 0.0423], ["Si", 0.6675, 0.6668, 0.0418], ["Si", 0.8326, 0.9994, 0.0419], ["Si", 0.6671, 0.1665, 0.0422], ["Si", 0.835, 0.5012, 0.0422], ["Si", 0.0007, 0.8332, 0.0417], ["Si", 0.9976, 0.3335, 0.0432], ["C", 0.1667, 0.5, 0.053], ["C", 0.3333, 0.8333, 0.053], ["C", 0.1667, 1.0, 0.053], ["C", 0.3333, 0.3333, 0.053], ["C", 0.5, 0.6667, 0.053], ["C", 0.5, 0.1667, 0.053], ["C", 0.6667, 0.5, 0.053], ["C", 0.8333, 0.8333, 0.053], ["C", 0.6667, 1.0, 0.053], ["C", 0.8333, 0.3333, 0.053], ["C", 0.0, 0.6667, 0.053], ["C", 0.0, 0.1667, 0.053], ["Si", 0.1667, 0.5, 0.0849], ["Si", 0.3333, 0.8333, 0.0849], ["Si", 0.1667, 1.0, 0.0849], ["Si", 0.3333, 0.3333, 0.0849], ["Si", 0.5, 0.6667, 0.0849], ["Si", 0.5, 0.1667, 0.0849], ["Si", 0.6667, 0.5, 0.0849], ["Si", 0.8333, 0.8333, 0.0849], ["Si", 0.6667, 1.0, 0.0849], ["Si", 0.8333, 0.3333, 0.0849], ["Si", 0.0, 0.6667, 0.0849], ["Si", 0.0, 0.1667, 0.0849], ["C", 0.1667, 0.6667, 0.0955], ["C", 0.3333, 0.0, 0.0955], ["C", 0.1667, 0.1667, 0.0955], ["C", 0.3333, 0.5, 0.0955], ["C", 0.5, 0.8333, 0.0955], ["C", 0.5, 0.3333, 0.0955], ["C", 0.6667, 0.6667, 0.0955], ["C", 0.8333, 0.0, 0.0955], ["C", 0.6667, 0.1667, 0.0955], ["C", 0.8333, 0.5, 0.0955], ["C", 0.0, 0.8333, 0.0955], ["C", 0.0, 0.3333, 0.0955], ["Si", 0.1667, 0.6667, 0.1273], ["Si", 0.3333, 0.0, 0.1273], ["Si", 0.1667, 0.1667, 0.1273], ["Si", 0.3333, 0.5, 0.1273], ["Si", 0.5, 0.8333, 0.1273], ["Si", 0.5, 0.3333, 0.1273], ["Si", 0.6667, 0.6667, 0.1273], ["Si", 0.8333, 0.0, 0.1273], ["Si", 0.6667, 0.1667, 0.1273], ["Si", 0.8333, 0.5, 0.1273], ["Si", 0.0, 0.8333, 0.1273], ["Si", 0.0, 0.3333, 0.1273], ["C", 1.0, 0.5, 0.1379], ["C", 0.1667, 0.8333, 0.1379], ["C", 0.0, 0.0, 0.1379], ["C", 0.1667, 0.3333, 0.1379], ["C", 0.3333, 0.6667, 0.1379], ["C", 0.3333, 0.1667, 0.1379], ["C", 0.5, 0.5, 0.1379], ["C", 0.6667, 0.8333, 0.1379], ["C", 0.5, 1.0, 0.1379], ["C", 0.6667, 0.3333, 0.1379], ["C", 0.8333, 0.6667, 0.1379], ["C", 0.8333, 0.1667, 0.1379], ["Si", 1.0, 0.5, 0.1698], ["Si", 0.1667, 0.8333, 0.1698], ["Si", 0.0, 0.0, 0.1698], ["Si", 0.1667, 0.3333, 0.1698], ["Si", 0.3333, 0.6667, 0.1698], ["Si", 0.3333, 0.1667, 0.1698], ["Si", 0.5, 0.5, 0.1698], ["Si", 0.6667, 0.8333, 0.1698], ["Si", 0.5, 1.0, 0.1698], ["Si", 0.6667, 0.3333, 0.1698], ["Si", 0.8333, 0.6667, 0.1698], ["Si", 0.8333, 0.1667, 0.1698], ["C", 0.1667, 0.6667, 0.1804], ["C", 0.3333, 0.0, 0.1804], ["C", 0.1667, 0.1667, 0.1804], ["C", 0.3333, 0.5, 0.1804], ["C", 0.5, 0.8333, 0.1804], ["C", 0.5, 0.3333, 0.1804], ["C", 0.6667, 0.6667, 0.1804], ["C", 0.8333, 0.0, 0.1804], ["C", 0.6667, 0.1667, 0.1804], ["C", 0.8333, 0.5, 0.1804], ["C", 0.0, 0.8333, 0.1804], ["C", 0.0, 0.3333, 0.1804], ["H", 0.1667, 0.6667, 0.1984], ["H", 0.3333, 0.0, 0.1984], ["H", 0.1667, 0.1667, 0.1984], ["H", 0.3333, 0.5, 0.1984], ["H", 0.5, 0.8333, 0.1984], ["H", 0.5, 0.3333, 0.1984], ["H", 0.6667, 0.6667, 0.1984], ["H", 0.8333, 0.0, 0.1984], ["H", 0.6667, 0.1667, 0.1984], ["H", 0.8333, 0.5, 0.1984], ["H", 0.0, 0.8333, 0.1984], ["H", 0.0, 0.3333, 0.1984], ["Ca", 0.0385, 0.7302, 0.5113], ["O", 0.4058, 0.4726, 0.5818], ["Ca", 0.2483, 0.3909, 0.9616], ["Sc", 0.9777, 0.2283, 0.5614], ["Ca", 0.2882, 0.5781, 0.5592], ["O", 0.6567, 0.3112, 0.6696], ["O", 0.8733, 0.5694, 0.7875], ["O", 0.7485, 0.7179, 0.8263], ["O", 0.8247, 0.8189, 0.9288], ["O", 0.0178, 0.6456, 0.9287], ["Sc", 0.1761, 0.6303, 0.9433], ["O", 0.972, 0.9624, 0.4896], ["Ca", 0.5283, 0.3675, 0.6058], ["O", 0.3614, 0.7649, 0.9257], ["Sc", 0.708, 0.4718, 0.5138], ["Ca", 0.8345, 0.394, 0.6945], ["Ca", 0.9714, 0.9135, 0.5589], ["Ca", 0.8649, 0.3648, 0.6034], ["O", 0.1645, 0.3361, 0.539], ["Ca", 0.5827, 0.6487, 0.8487], ["O", 0.772, 0.1495, 0.5773], ["O", 0.3814, 0.7935, 0.5837], ["O", 0.2096, 0.4671, 0.9307], ["O", 0.9713, 0.2588, 0.6272], ["Sc", 0.1946, 0.715, 0.607], ["Ca", 0.8419, 0.468, 0.9486], ["O", 0.186, 0.0266, 0.5375], ["Ca", 0.0379, 0.4138, 0.5139], ["O", 0.0629, 0.8707, 0.7187], ["Sc", 0.1429, 0.0316, 0.6956], ["Sc", 0.8612, 0.7241, 0.7994], ["O", 0.2415, 0.9232, 0.6784], ["Ca", 0.8399, 0.0353, 0.6944], ["Ca", 0.3008, 0.2449, 0.5603], ["O", 0.1873, 0.821, 0.9709], ["O", 0.213, 0.8599, 0.4891], ["Ca", 0.7722, 0.8104, 0.5119], ["O", 0.7439, 0.4731, 0.5804], ["O", 0.749, 0.8122, 0.5797], ["O", 0.0732, 0.1434, 0.5806], ["Ca", 0.5157, 0.0294, 0.6063], ["O", 0.2487, 0.2402, 0.679], ["O", 0.6538, 0.5993, 0.6242], ["O", 0.3174, 0.1958, 0.4898], ["Ca", 0.7682, 0.5122, 0.6487], ["O", 0.2968, 0.2548, 0.6269], ["O", 0.0504, 0.1375, 0.7149], ["Ca", 0.8487, 0.0089, 0.9497], ["O", 0.6467, 0.4614, 0.9297], ["O", 0.3105, 0.1908, 0.9722], ["O", 0.5294, 0.3748, 0.5352], ["Ca", 0.2929, 0.9063, 0.5593], ["O", 0.9227, 0.5609, 0.7202], ["Ca", 0.4995, 0.2523, 0.9511], ["O", 0.6451, 0.6108, 0.6741], ["O", 0.9683, 0.9443, 0.6738], ["Ca", 0.6254, 0.588, 0.5599], ["O", 0.8362, 0.6732, 0.5358], ["Ca", 0.4244, 0.8006, 0.5117], ["Ca", 0.4784, 0.8567, 0.9563], ["Ca", 0.1566, 0.3519, 0.6983], ["O", 0.8463, 0.1751, 0.9714], ["O", 0.6274, 0.923, 0.6726], ["Ca", 0.733, 0.1665, 0.651], ["O", 0.1803, 0.6738, 0.5348], ["Ca", 0.953, 0.6594, 0.7545], ["Ca", 0.7593, 0.6375, 0.9046], ["Ca", 0.1371, 0.7192, 0.701], ["O", 0.0567, 0.4347, 0.5768], ["O", 0.6659, 0.8381, 0.9712], ["O", 0.4792, 0.4843, 0.9726], ["O", 0.8481, 0.6632, 0.9717], ["Ca", 0.0846, 0.14, 0.5127], ["O", 0.988, 0.6008, 0.623], ["Ca", 0.7302, 0.8099, 0.6492], ["Ca", 0.196, 0.3731, 0.6064], ["Ca", 0.0735, 0.8285, 0.651], ["O", 0.3239, 0.6415, 0.9721], ["O", 0.6757, 0.3449, 0.9738], ["O", 0.2675, 0.5973, 0.6237], ["Ca", 0.7002, 0.1502, 0.5115], ["O", 0.6659, 0.3222, 0.4899], ["Ca", 0.9551, 0.5697, 0.5586], ["Ca", 0.2, 0.04, 0.6065], ["O", 0.5704, 0.6286, 0.8847], ["Ca", 0.3829, 0.6053, 0.9068], ["O", 0.8774, 0.1911, 0.4897], ["O", 0.0836, 0.7978, 0.5816], ["Ca", 0.852, 0.0286, 0.605], ["O", 0.9517, 0.2838, 0.6776], ["O", 0.6355, 0.924, 0.6237], ["O", 0.0144, 0.5406, 0.4885], ["Ca", 0.6621, 0.6436, 0.9525], ["O", 0.5413, 0.5145, 0.4898], ["O", 0.2834, 0.6304, 0.684], ["Ca", 0.3811, 0.4403, 0.5151], ["O", 0.0075, 0.0033, 0.9717], ["O", 0.6289, 0.8333, 0.489], ["Ca", 0.3929, 0.8516, 0.6607], ["Ca", 0.6306, 0.2543, 0.5595], ["O", 0.9672, 0.6106, 0.6717], ["O", 0.5068, 0.6863, 0.5359], ["Ca", 0.3653, 0.0677, 0.5117], ["Ca", 0.0251, 0.8339, 0.9481], ["O", 0.5061, 0.0079, 0.4893], ["Ca", 0.8599, 0.7028, 0.6028], ["O", 0.409, 0.1389, 0.5816], ["O", 0.2823, 0.8944, 0.6258], ["O", 0.8746, 0.0422, 0.5383], ["Ca", 0.5405, 0.716, 0.6945], ["O", 0.5036, 0.0473, 0.972], ["O", 0.652, 0.2569, 0.622], ["O", 0.9182, 0.8352, 0.771], ["O", 0.1821, 0.3631, 0.4905], ["O", 0.7445, 0.8333, 0.7155], ["Ca", 0.9379, 0.952, 0.7398], ["Ca", 0.0826, 0.1556, 0.6493], ["Ca", 0.6417, 0.9203, 0.5583], ["Ca", 0.8424, 0.708, 0.6995], ["O", 0.0253, 0.4979, 0.9716], ["O", 0.972, 0.9285, 0.6252], ["O", 0.5115, 0.011, 0.537], ["Ca", 0.0867, 0.4995, 0.6522], ["Ca", 0.4582, 0.3405, 0.6622], ["O", 0.8288, 0.6556, 0.4902], ["Ca", 0.5076, 0.6936, 0.6068], ["O", 0.8168, 0.3774, 0.5314]]}, "structure_after_r2scan": {"lattice_angstrom": [[9.228, 5.328, 0.0], [-9.228, 5.328, 0.0], [0.0, 0.0, 59.323]], "sites_fractional": [["Si", 0.9987, 0.5034, 0.4619], ["Si", 0.1756, 0.8397, 0.4622], ["Si", 0.9884, 0.9841, 0.4626], ["Si", 0.1646, 0.3348, 0.463], ["Si", 0.3323, 0.6654, 0.4547], ["Si", 0.3287, 0.1733, 0.463], ["Si", 0.5108, 0.5063, 0.4631], ["Si", 0.6611, 0.8372, 0.4623], ["Si", 0.4986, 0.0032, 0.462], ["Si", 0.6651, 0.3274, 0.4623], ["Si", 0.832, 0.6597, 0.4626], ["Si", 0.843, 0.1698, 0.4626], ["C", 0.167, 0.6686, 0.4508], ["C", 0.3355, 0.0081, 0.4514], ["C", 0.1581, 0.1633, 0.4525], ["C", 0.3368, 0.499, 0.4521], ["C", 0.4966, 0.8352, 0.4505], ["C", 0.5005, 0.3352, 0.452], ["C", 0.6705, 0.6728, 0.4518], ["C", 0.8308, 0.9987, 0.4515], ["C", 0.6702, 0.1644, 0.4518], ["C", 0.8299, 0.4955, 0.4511], ["C", 0.0017, 0.8267, 0.4517], ["C", 0.0032, 0.3387, 0.4514], ["Si", 0.1659, 0.6671, 0.4187], ["Si", 0.3337, 0.0025, 0.4197], ["Si", 0.164, 0.1652, 0.4202], ["Si", 0.334, 0.4988, 0.4191], ["Si", 0.5002, 0.8345, 0.4185], ["Si", 0.5005, 0.3337, 0.42], ["Si", 0.6683, 0.6679, 0.4199], ["Si", 0.8331, 0.9997, 0.4198], ["Si", 0.6675, 0.1665, 0.4199], ["Si", 0.8321, 0.4986, 0.4196], ["Si", 0.0003, 0.8323, 0.4199], ["Si", 0.9998, 0.3335, 0.4197], ["C", 0.1667, 0.5, 0.409], ["C", 0.3333, 0.8333, 0.409], ["C", 0.1667, 1.0, 0.409], ["C", 0.3333, 0.3333, 0.409], ["C", 0.5, 0.6667, 0.409], ["C", 0.5, 0.1667, 0.409], ["C", 0.6667, 0.5, 0.409], ["C", 0.8333, 0.8333, 0.409], ["C", 0.6667, 1.0, 0.409], ["C", 0.8333, 0.3333, 0.409], ["C", 0.0, 0.6667, 0.409], ["C", 0.0, 0.1667, 0.409], ["Si", 0.1667, 0.5, 0.3771], ["Si", 0.3333, 0.8333, 0.3771], ["Si", 0.1667, 1.0, 0.3771], ["Si", 0.3333, 0.3333, 0.3771], ["Si", 0.5, 0.6667, 0.3771], ["Si", 0.5, 0.1667, 0.3771], ["Si", 0.6667, 0.5, 0.3771], ["Si", 0.8333, 0.8333, 0.3771], ["Si", 0.6667, 1.0, 0.3771], ["Si", 0.8333, 0.3333, 0.3771], ["Si", 0.0, 0.6667, 0.3771], ["Si", 0.0, 0.1667, 0.3771], ["C", 0.1667, 0.6667, 0.3664], ["C", 0.3333, 0.0, 0.3664], ["C", 0.1667, 0.1667, 0.3664], ["C", 0.3333, 0.5, 0.3664], ["C", 0.5, 0.8333, 0.3664], ["C", 0.5, 0.3333, 0.3664], ["C", 0.6667, 0.6667, 0.3664], ["C", 0.8333, 0.0, 0.3664], ["C", 0.6667, 0.1667, 0.3664], ["C", 0.8333, 0.5, 0.3664], ["C", 0.0, 0.8333, 0.3664], ["C", 0.0, 0.3333, 0.3664], ["Si", 0.1667, 0.6667, 0.3346], ["Si", 0.3333, 0.0, 0.3346], ["Si", 0.1667, 0.1667, 0.3346], ["Si", 0.3333, 0.5, 0.3346], ["Si", 0.5, 0.8333, 0.3346], ["Si", 0.5, 0.3333, 0.3346], ["Si", 0.6667, 0.6667, 0.3346], ["Si", 0.8333, 0.0, 0.3346], ["Si", 0.6667, 0.1667, 0.3346], ["Si", 0.8333, 0.5, 0.3346], ["Si", 0.0, 0.8333, 0.3346], ["Si", 0.0, 0.3333, 0.3346], ["C", 1.0, 0.5, 0.3241], ["C", 0.1667, 0.8333, 0.3241], ["C", 0.0, 0.0, 0.3241], ["C", 0.1667, 0.3333, 0.3241], ["C", 0.3333, 0.6667, 0.3241], ["C", 0.3333, 0.1667, 0.3241], ["C", 0.5, 0.5, 0.3241], ["C", 0.6667, 0.8333, 0.3241], ["C", 0.5, 1.0, 0.3241], ["C", 0.6667, 0.3333, 0.3241], ["C", 0.8333, 0.6667, 0.3241], ["C", 0.8333, 0.1667, 0.3241], ["Si", 1.0, 0.5, 0.2922], ["Si", 0.1667, 0.8333, 0.2922], ["Si", 0.0, 0.0, 0.2922], ["Si", 0.1667, 0.3333, 0.2922], ["Si", 0.3333, 0.6667, 0.2922], ["Si", 0.3333, 0.1667, 0.2922], ["Si", 0.5, 0.5, 0.2922], ["Si", 0.6667, 0.8333, 0.2922], ["Si", 0.5, 1.0, 0.2922], ["Si", 0.6667, 0.3333, 0.2922], ["Si", 0.8333, 0.6667, 0.2922], ["Si", 0.8333, 0.1667, 0.2922], ["C", 0.1667, 0.6667, 0.2815], ["C", 0.3333, 0.0, 0.2815], ["C", 0.1667, 0.1667, 0.2815], ["C", 0.3333, 0.5, 0.2815], ["C", 0.5, 0.8333, 0.2815], ["C", 0.5, 0.3333, 0.2815], ["C", 0.6667, 0.6667, 0.2815], ["C", 0.8333, 0.0, 0.2815], ["C", 0.6667, 0.1667, 0.2815], ["C", 0.8333, 0.5, 0.2815], ["C", 0.0, 0.8333, 0.2815], ["C", 0.0, 0.3333, 0.2815], ["H", 0.1667, 0.6667, 0.2635], ["H", 0.3333, 0.0, 0.2635], ["H", 0.1667, 0.1667, 0.2635], ["H", 0.3333, 0.5, 0.2635], ["H", 0.5, 0.8333, 0.2635], ["H", 0.5, 0.3333, 0.2635], ["H", 0.6667, 0.6667, 0.2635], ["H", 0.8333, 0.0, 0.2635], ["H", 0.6667, 0.1667, 0.2635], ["H", 0.8333, 0.5, 0.2635], ["H", 0.0, 0.8333, 0.2635], ["H", 0.0, 0.3333, 0.2635], ["Si", 0.0058, 0.502, 0.9991], ["Si", 0.1731, 0.8318, 0.9982], ["Si", 0.9984, 0.9966, 0.999], ["Si", 0.1623, 0.3301, 0.009], ["Si", 0.3288, 0.6624, 0.9997], ["Si", 0.3304, 0.1697, 0.9991], ["Si", 0.4994, 0.4948, 0.0001], ["Si", 0.6664, 0.8337, 0.999], ["Si", 0.5014, 0.0146, 0.999], ["Si", 0.6697, 0.3353, 0.0008], ["Si", 0.8388, 0.6651, 0.9994], ["Si", 0.8324, 0.1654, 0.9984], ["C", 0.168, 0.6661, 0.0108], ["C", 0.3316, 0.0032, 0.01], ["C", 0.1631, 0.1634, 0.0112], ["C", 0.3331, 0.4982, 0.0112], ["C", 0.4981, 0.8358, 0.0088], ["C", 0.4993, 0.3315, 0.011], ["C", 0.6673, 0.6657, 0.0095], ["C", 0.833, 0.9989, 0.0099], ["C", 0.6704, 0.1689, 0.0108], ["C", 0.8384, 0.5008, 0.0107], ["C", 0.0041, 0.8334, 0.0097], ["C", 0.9968, 0.3323, 0.0109], ["Si", 0.1666, 0.6674, 0.0422], ["Si", 0.3332, 0.0007, 0.0418], ["Si", 0.1659, 0.1644, 0.0433], ["Si", 0.3343, 0.5008, 0.0434], ["Si", 0.4993, 0.8347, 0.0415], ["Si", 0.5002, 0.3325, 0.0423], ["Si", 0.6675, 0.6665, 0.0418], ["Si", 0.8325, 0.9991, 0.0418], ["Si", 0.667, 0.1663, 0.0422], ["Si", 0.8349, 0.5009, 0.0422], ["Si", 0.0006, 0.8329, 0.0417], ["Si", 0.9976, 0.333, 0.0432], ["C", 0.1667, 0.5, 0.053], ["C", 0.3333, 0.8333, 0.053], ["C", 0.1667, 1.0, 0.053], ["C", 0.3333, 0.3333, 0.053], ["C", 0.5, 0.6667, 0.053], ["C", 0.5, 0.1667, 0.053], ["C", 0.6667, 0.5, 0.053], ["C", 0.8333, 0.8333, 0.053], ["C", 0.6667, 1.0, 0.053], ["C", 0.8333, 0.3333, 0.053], ["C", 0.0, 0.6667, 0.053], ["C", 0.0, 0.1667, 0.053], ["Si", 0.1667, 0.5, 0.0849], ["Si", 0.3333, 0.8333, 0.0849], ["Si", 0.1667, 1.0, 0.0849], ["Si", 0.3333, 0.3333, 0.0849], ["Si", 0.5, 0.6667, 0.0849], ["Si", 0.5, 0.1667, 0.0849], ["Si", 0.6667, 0.5, 0.0849], ["Si", 0.8333, 0.8333, 0.0849], ["Si", 0.6667, 1.0, 0.0849], ["Si", 0.8333, 0.3333, 0.0849], ["Si", 0.0, 0.6667, 0.0849], ["Si", 0.0, 0.1667, 0.0849], ["C", 0.1667, 0.6667, 0.0955], ["C", 0.3333, 0.0, 0.0955], ["C", 0.1667, 0.1667, 0.0955], ["C", 0.3333, 0.5, 0.0955], ["C", 0.5, 0.8333, 0.0955], ["C", 0.5, 0.3333, 0.0955], ["C", 0.6667, 0.6667, 0.0955], ["C", 0.8333, 0.0, 0.0955], ["C", 0.6667, 0.1667, 0.0955], ["C", 0.8333, 0.5, 0.0955], ["C", 0.0, 0.8333, 0.0955], ["C", 0.0, 0.3333, 0.0955], ["Si", 0.1667, 0.6667, 0.1273], ["Si", 0.3333, 0.0, 0.1273], ["Si", 0.1667, 0.1667, 0.1273], ["Si", 0.3333, 0.5, 0.1273], ["Si", 0.5, 0.8333, 0.1273], ["Si", 0.5, 0.3333, 0.1273], ["Si", 0.6667, 0.6667, 0.1273], ["Si", 0.8333, 0.0, 0.1273], ["Si", 0.6667, 0.1667, 0.1273], ["Si", 0.8333, 0.5, 0.1273], ["Si", 0.0, 0.8333, 0.1273], ["Si", 0.0, 0.3333, 0.1273], ["C", 1.0, 0.5, 0.1379], ["C", 0.1667, 0.8333, 0.1379], ["C", 0.0, 0.0, 0.1379], ["C", 0.1667, 0.3333, 0.1379], ["C", 0.3333, 0.6667, 0.1379], ["C", 0.3333, 0.1667, 0.1379], ["C", 0.5, 0.5, 0.1379], ["C", 0.6667, 0.8333, 0.1379], ["C", 0.5, 1.0, 0.1379], ["C", 0.6667, 0.3333, 0.1379], ["C", 0.8333, 0.6667, 0.1379], ["C", 0.8333, 0.1667, 0.1379], ["Si", 1.0, 0.5, 0.1698], ["Si", 0.1667, 0.8333, 0.1698], ["Si", 0.0, 0.0, 0.1698], ["Si", 0.1667, 0.3333, 0.1698], ["Si", 0.3333, 0.6667, 0.1698], ["Si", 0.3333, 0.1667, 0.1698], ["Si", 0.5, 0.5, 0.1698], ["Si", 0.6667, 0.8333, 0.1698], ["Si", 0.5, 1.0, 0.1698], ["Si", 0.6667, 0.3333, 0.1698], ["Si", 0.8333, 0.6667, 0.1698], ["Si", 0.8333, 0.1667, 0.1698], ["C", 0.1667, 0.6667, 0.1804], ["C", 0.3333, 0.0, 0.1804], ["C", 0.1667, 0.1667, 0.1804], ["C", 0.3333, 0.5, 0.1804], ["C", 0.5, 0.8333, 0.1804], ["C", 0.5, 0.3333, 0.1804], ["C", 0.6667, 0.6667, 0.1804], ["C", 0.8333, 0.0, 0.1804], ["C", 0.6667, 0.1667, 0.1804], ["C", 0.8333, 0.5, 0.1804], ["C", 0.0, 0.8333, 0.1804], ["C", 0.0, 0.3333, 0.1804], ["H", 0.1667, 0.6667, 0.1984], ["H", 0.3333, 0.0, 0.1984], ["H", 0.1667, 0.1667, 0.1984], ["H", 0.3333, 0.5, 0.1984], ["H", 0.5, 0.8333, 0.1984], ["H", 0.5, 0.3333, 0.1984], ["H", 0.6667, 0.6667, 0.1984], ["H", 0.8333, 0.0, 0.1984], ["H", 0.6667, 0.1667, 0.1984], ["H", 0.8333, 0.5, 0.1984], ["H", 0.0, 0.8333, 0.1984], ["H", 0.0, 0.3333, 0.1984], ["Ca", 0.0256, 0.7189, 0.5112], ["O", 0.3739, 0.4262, 0.5817], ["Ca", 0.2483, 0.381, 0.9619], ["Sc", 0.9489, 0.1912, 0.5613], ["Ca", 0.2611, 0.536, 0.5584], ["O", 0.5854, 0.2178, 0.6694], ["O", 0.9042, 0.5294, 0.787], ["O", 0.7322, 0.6325, 0.8263], ["O", 0.8229, 0.8126, 0.9291], ["O", 0.016, 0.6396, 0.9293], ["Sc", 0.174, 0.6216, 0.944], ["O", 0.9539, 0.9382, 0.4891], ["Ca", 0.4892, 0.3176, 0.6048], ["O", 0.36, 0.7562, 0.9262], ["Sc", 0.7018, 0.4376, 0.5155], ["Ca", 0.7649, 0.3007, 0.6935], ["Ca", 0.9395, 0.8718, 0.5576], ["Ca", 0.8281, 0.3148, 0.6029], ["O", 0.1375, 0.2999, 0.5393], ["Ca", 0.5823, 0.616, 0.8499], ["O", 0.7427, 0.1077, 0.5775], ["O", 0.3456, 0.744, 0.5839], ["O", 0.2062, 0.4576, 0.9311], ["O", 0.9358, 0.2079, 0.6272], ["Sc", 0.1559, 0.6598, 0.6064], ["Ca", 0.8403, 0.463, 0.9495], ["O", 0.1567, 0.9832, 0.5371], ["Ca", 0.0268, 0.3983, 0.5135], ["O", 0.9836, 0.7726, 0.7189], ["Sc", 0.0625, 0.9331, 0.6953], ["Sc", 0.8421, 0.6506, 0.799], ["O", 0.1659, 0.8291, 0.6782], ["Ca", 0.7598, 0.9369, 0.6936], ["Ca", 0.2654, 0.1982, 0.5599], ["O", 0.1876, 0.8195, 0.9711], ["O", 0.2031, 0.846, 0.4893], ["Ca", 0.725, 0.7481, 0.5096], ["O", 0.7108, 0.4266, 0.5802], ["O", 0.7171, 0.7675, 0.5792], ["O", 0.0406, 0.1001, 0.5803], ["Ca", 0.4743, 0.9777, 0.6057], ["O", 0.1742, 0.1426, 0.6797], ["O", 0.6161, 0.5478, 0.6232], ["O", 0.3164, 0.1886, 0.4903], ["Ca", 0.6977, 0.4236, 0.6478], ["O", 0.2521, 0.1953, 0.6276], ["O", 0.9676, 0.0367, 0.7146], ["Ca", 0.8467, 0.0046, 0.95], ["O", 0.6457, 0.454, 0.9301], ["O", 0.3122, 0.188, 0.9723], ["O", 0.5116, 0.3333, 0.5348], ["Ca", 0.2615, 0.8606, 0.5587], ["O", 0.8518, 0.465, 0.7194], ["Ca", 0.4982, 0.2389, 0.9513], ["O", 0.5691, 0.5116, 0.6731], ["O", 0.8893, 0.8461, 0.6734], ["Ca", 0.5959, 0.5446, 0.5594], ["O", 0.8115, 0.6337, 0.536], ["Ca", 0.408, 0.7757, 0.5107], ["Ca", 0.4749, 0.8502, 0.9569], ["Ca", 0.0759, 0.2515, 0.6983], ["O", 0.8448, 0.1721, 0.9714], ["O", 0.55, 0.8216, 0.6718], ["Ca", 0.6774, 0.0898, 0.6496], ["O", 0.1518, 0.638, 0.5354], ["Ca", 0.906, 0.5853, 0.752], ["Ca", 0.7587, 0.6293, 0.9055], ["Ca", 0.0626, 0.6232, 0.6997], ["O", 0.0302, 0.397, 0.5779], ["O", 0.665, 0.8342, 0.9712], ["O", 0.4773, 0.4839, 0.973], ["O", 0.8475, 0.66, 0.972], ["Ca", 0.044, 0.1132, 0.512], ["O", 0.95, 0.5475, 0.6225], ["Ca", 0.6705, 0.7305, 0.6492], ["Ca", 0.1603, 0.3218, 0.6068], ["Ca", 0.0094, 0.7462, 0.6496], ["O", 0.3204, 0.6368, 0.9724], ["O", 0.6712, 0.3437, 0.974], ["O", 0.2316, 0.5498, 0.625], ["Ca", 0.6886, 0.1096, 0.5112], ["O", 0.6603, 0.3076, 0.4897], ["Ca", 0.9305, 0.5309, 0.5588], ["Ca", 0.1602, 0.9836, 0.6063], ["O", 0.5671, 0.613, 0.8851], ["Ca", 0.382, 0.5956, 0.9077], ["O", 0.8742, 0.1807, 0.4899], ["O", 0.0503, 0.7524, 0.5814], ["Ca", 0.8158, 0.9771, 0.6041], ["O", 0.8744, 0.182, 0.6772], ["O", 0.6012, 0.8786, 0.6234], ["O", 0.0095, 0.5308, 0.4887], ["Ca", 0.6611, 0.6378, 0.9532], ["O", 0.5298, 0.523, 0.4903], ["O", 0.2026, 0.5286, 0.6836], ["Ca", 0.3621, 0.3925, 0.5131], ["O", 0.0064, 0.0003, 0.9717], ["O", 0.6279, 0.8408, 0.4892], ["Ca", 0.3263, 0.7671, 0.6588], ["Ca", 0.6013, 0.2092, 0.559], ["O", 0.8941, 0.5187, 0.6709], ["O", 0.487, 0.6548, 0.5356], ["Ca", 0.3499, 0.0463, 0.5116], ["Ca", 0.0234, 0.828, 0.9489], ["O", 0.4936, 0.9949, 0.4893], ["Ca", 0.8225, 0.6512, 0.6021], ["O", 0.3748, 0.0921, 0.5815], ["O", 0.2406, 0.8382, 0.6255], ["O", 0.8462, 0.0127, 0.5383], ["Ca", 0.4603, 0.615, 0.6928], ["O", 0.5037, 0.0435, 0.972], ["O", 0.6146, 0.2089, 0.6218], ["O", 0.8389, 0.7327, 0.7696], ["O", 0.1738, 0.3517, 0.4905], ["O", 0.6635, 0.7324, 0.7144], ["Ca", 0.8501, 0.8514, 0.7394], ["Ca", 0.0242, 0.0798, 0.6487], ["Ca", 0.6171, 0.8807, 0.5571], ["Ca", 0.7661, 0.6102, 0.6985], ["O", 0.0232, 0.4959, 0.972], ["O", 0.9339, 0.874, 0.6246], ["O", 0.4867, 0.9726, 0.5369], ["Ca", 0.0329, 0.4261, 0.6513], ["Ca", 0.3878, 0.2468, 0.6632], ["O", 0.8197, 0.6341, 0.49], ["Ca", 0.4712, 0.6466, 0.6057], ["O", 0.7992, 0.338, 0.5323]]}, "definitions": "The barrier for holes is the channel's valence edge less the insulator's, and that for electrons is the insulator's conduction edge less the channel's. By our own rule, the glass's valence edge passes over one filled level for every 20 anions, which in oxides usually puts it 0.2 to 0.7 eV under the highest, and with nitrogen can put it further. Its conduction edge passes over up to as many empty levels that are spread over fewer than ten atoms.", "run_times": ["r²SCAN and HSE06 on the channel's crystal (8 atoms): 8 s on 16 vCPUs (Intel Xeon).", "melt, quench and vibrations of the glass with PET-MAD, 6 runs (115 atoms): 2,684 to 2,909 s each on 4 vCPUs (AMD EPYC).", "r²SCAN relaxation of the glass in the DFT code, 6 runs (115 atoms): 146 to 559 s each on 16 vCPUs (AMD EPYC, Intel Xeon).", "levels of the glass in the DFT code, once with HSE06 and twice with dielectric-dependent PBE0, 6 runs (115 atoms): 338 to 557 s each on 16 vCPUs (AMD EPYC, Intel Xeon).", "melt and quench of the insulator on the channel with PET-MAD, 10 runs (295 atoms): 693 to 1,524 s each on 16 vCPUs (AMD EPYC, Intel Xeon).", "r²SCAN relaxation of the stack in the DFT code, 10 runs (391 atoms): 559 to 1,238 s each on 16 vCPUs (AMD EPYC, Intel Xeon)."]}